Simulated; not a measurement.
{"reaction": "[Ti(OH)₄(H₂O)₂] + C₂H₅NO₂ ⇌ [Ti(C₂H₄NO₂)(OH)₃(H₂O)] + 2 H₂O", "what": "Exchange of hydroxide, oxide or water for C₂H₅NO₂, to give Ti(IV) with 1 × acetohydroxamate, at a net charge of 0", "ligand": {"name": "acetohydroxamate", "as_a_neutral_molecule": "C₂H₅NO₂", "SMILES_without_its_movable_protons,_and_with_its_donors_numbered": "CC(=[O:1])[N-:3][O-:2]"}, "about": "An equilibrium in water at 25 °C and infinite dilution, of the sort that decides what wet etches, cleans and polishes dissolve and keep in solution. A complex here has one central atom, and is given in its lowest form found, with whatever number of bound waters that has. Ions and ligands are crossed to fill series, so many of these species would really precipitate, polymerise or react further, or form too slowly to be seen, and none of that is considered.", "series": ["Exchange of hydroxide, oxide or water for C₂H₅NO₂, to give M(IV) with 1 × acetohydroxamate, at a net charge of 0", "Exchange of hydroxide, oxide or water for L, with a charge of 0, to give Ti(IV) with 1 × L, at a net charge of 0", "Exchange of hydroxide, oxide or water for C₂H₅NO₂, to give Ti(IV) with n × acetohydroxamate, at a net charge of 0", "Exchange of hydroxide, oxide or water for C₂H₅NO₂, to give Ti(IV) with 1 × acetohydroxamate, at a net charge of q"], "method": {"solvent": "There are two models of the water, both inside a continuum. The fuller one gives each solute 12 explicit outer waters, beyond any that are bound to its centre. The other has no outer waters. The continuum has no hydrogen bonds, and hydrates small or highly charged ions too weakly, so without outer waters a reaction that neutralises charge is often too favourable by many powers of ten.", "structures": "The learned potential OrbMol-v2, with a cheap continuum and corrections from DFT, searched the number of bound waters, the donors, the protons' places, the shape and the conformation. The lowest forms were then relaxed in B3LYP-D4 by PySCF, in C-PCM water with SMD's radii, with def2-SVP on H to F, def2-TZVP on heavier atoms (less the main groups' f functions), and diffuse functions on N, chalcogens and halogens. They were ranked by their free energy in ωB97M-V, the main method, less 8 kJ/mol for each bound water, which is our estimate of its gain from outer waters. The lowest was given outer waters, as were any close second and any likely form with one or two more bound waters, which may last only among outer ones. The lowest of those was then taken, by that method and the potential's vibrations, or by DFT's own where those were in doubt. It's used in every method. The model with no outer waters uses the form from which that cluster was begun, which needn't be its own lowest. Except under its clusters, a species is described below as it is with no outer waters.", "outer_waters": "The learned potential searched about 250 arrangements of the outer waters on that form, and B3LYP-D4 relaxed the whole of the likeliest cluster in which the solute keeps its protons and ligands. Its vibrations are from one-sided differences of DFT's forces, less the potential's estimate of their anharmonic error. A solute X has the chemical potential of X(H₂O)₁₂, less that of (H₂O)₁₂ at a twelfth of the liquid's concentration. One minimum so stands for the liquid's many arrangements. Bound waters may come off as it relaxes, which leaves more than 12 outer ones, and those further ones are subtracted at water's own chemical potential. The solute's conformation isn't searched again among the waters, so it may keep an inner hydrogen bond that they would really open. A free ligand, or an ion with only water's ligands, usually has the mean of two or three independent searches. Any CCSD(T) value with outer waters is ωB97M-V's, plus what CCSD(T) changes in the reaction without them, in which each proton is for this counted as H₃O⁺ less H₂O. There is none if a species has another form among the waters.", "free_energies": "All methods share the terms for nuclear motion: a rigid rotor with B3LYP-D4's unscaled harmonic vibrations, from differences of its forces, with Grimme's free-rotor entropy for modes under about 100 cm⁻¹. Small imaginary wavenumbers, which waters' nearly free turns often give, count as real. The terms include the spin's multiplicity and the symmetry number, which for a complex and its clusters is that of its donors on the nearest ideal polyhedron, halved if it's chiral and its ligand isn't. A linear complex has the whole molecule's, if that is larger. Other forms, conformers and orbital degeneracy aren't counted. Solutes are at 1 mol/L, and water is the pure liquid.", "stand_ins": "So it searched again, with a closed-shell element standing in for the centre, for the outer waters of [Ti(OH)₄(H₂O)₂], and for the outer waters of [Ti(C₂H₄NO₂)(OH)₃(H₂O)]. DFT relaxed both results with the real element, and the second was taken if it was clearly lower or a new form.", "energies": "Final energies are single points by PySCF, in the def2-TZVPD basis with density fitting, in SMD's continuum of water at 25 °C, with SMD18's radii for Br and I and at least 2 Å for each metal. Elements past Kr have def2's scalar-relativistic core potentials, and there is no other relativity, no spin–orbit coupling and no counterpoise correction. The second continuum is C-PCM, with 1.2 times the van der Waals radii (1.32 Å for H, and at least 2.4 Å for metals) and no surface tensions. The values in a vacuum are on the same structures. There most ions with two or more negative charges don't bind their last electrons, which only the basis holds in. CCSD(T) is a composite estimate of its basis limit in a vacuum, with ωB97M-V's solvation energy added: Hartree–Fock in quadruple zeta, MP2's correlation extrapolated from triple and quadruple zeta (both by PySCF), and Psi4's DLPNO-CCSD(T) less its local MP2 in triple zeta, with its normal cut-offs, but for a tight one on pairs and looser ones on triples. The bases are jun-cc-pV(n+d)Z for H, B to F and Al to Cl, cc-pwCVnZ for the d block, and aug-cc-pwCVnZ less its highest diffuse shell for the heavier p block, with core potentials from Cu on. The d block's outer cores and the heavier p block's d shells are correlated, and other cores are frozen. On 14 small reactions of ours, the local approximation was 0.014 eV (0.6% of their mean size) from canonical CCSD(T) on average, and at most 0.04 eV (3%), and bound every complex a little too weakly. The local approximation can err more for a metal's oxo ions than for other species. On seven such reactions it was within 0.04 eV of canonical CCSD(T) for four, and off by 1.0, 2.2 and 2.3 powers of ten for the rest, the last being for HMnO₄'s pKa with no outer waters, which it puts at −2.0 against the canonical −4.3 (about 50% off).", "water": "With outer waters, a water molecule's chemical potential is the step from (H₂O)₁₂ to (H₂O)₁₃, by the means of about 16 searches of each. Without them, it's that of one molecule in the continuum, at 55.34 mol/L.", "properties": "Charges, spins and Wiberg's bond orders are of ωB97M-V's orbitals in SMD, in intrinsic atomic orbitals that are built on the free atoms' Hartree–Fock orbitals. The frontier levels are that calculation's too, where the lowest empty one is often a diffuse state, and the dipole is about the centre of mass.", "tests": "Of 464 species that were searched again with twice the starts, 13 came out over 14 kJ/mol lower with outer waters, which is 2.5 powers of ten in a constant, and 13 as much higher. The largest fall was 25 kJ/mol. Of 925 searches of outer waters on ions that had several, 1 ended over 25 kJ/mol above their middle one, or the lower of two. Such a stray is left out, but wouldn't be noticed in a complex with a ligand, which nearly always has only one. In 189 reactions with no outer waters, ωB97M-V/def2-QZVPPD was 2.9 kJ/mol from the main method on average (4.2% of their free energies' mean size). In 189 reactions with no outer waters, ωB97M-V by Psi4 was 0.9 kJ/mol from the main method on average (1.3% of their free energies' mean size).", "runs": "The runs below include those on rival forms, whose warnings needn't apply to the forms that are used."}, "results": [{"model": "with 12 outer waters", "equation": "[Ti(OH)₄(H₂O)₂] + C₂H₅NO₂ ⇌ [Ti(C₂H₄NO₂)(OH)₃(H₂O)] + 2 H₂O", "known_error": "We found too few measured constants of this sort to check it. As a rough guide, this is the check of our binding constants. Against 553 binding constants that were measured, or follow from measured constants, ωB97M-V's values with 12 outer waters were 2.5 powers of ten off on average (50% of their mean size), with a mean error of +1.8.", "scatter": "Independent searches of one solute's outer waters scatter by about 6 kJ/mol, which here is a standard deviation of about 1.4 in the value.", "log₁₀ K of exchange": {"ωB97M-V": 11.5, "PBE0-D3(BJ)": 12.2, "r²SCAN-D4": 11.6, "CCSD(T)": 13.0}, "agreement": "The 4 methods agree in sign, and span 1.5, or 13% of ωB97M-V's value. They share the structures and the model of the water, whose errors aren't in that spread."}, {"model": "with no outer waters", "equation": "[Ti(OH)₄(H₂O)₂] + C₂H₅NO₂ ⇌ [Ti(C₂H₄NO₂)(OH)₃(H₂O)] + 2 H₂O", "known_error": "We found too few measured constants of this sort to check it. As a rough guide, this is the check of our binding constants. Against 553 binding constants that were measured, or follow from measured constants, ωB97M-V's values with no outer waters were 9.3 powers of ten off on average (185% of their mean size), with a mean error of +9.3.", "log₁₀ K of exchange": {"ωB97M-V": 11.1, "PBE0-D3(BJ)": 11.6, "r²SCAN-D4": 11.5, "LC-ωPBE-D3(BJ)": 11.8, "CCSD(T)": 12.5}, "agreement": "The 5 methods agree in sign, and span 1.4, or 13% of ωB97M-V's value. They share the structures and the model of the water, whose errors aren't in that spread.", "in_another_continuum": {"ωB97M-V in C-PCM": 10.9}}], "free_energy's_parts_kJ_per_mol": {"ωB97M-V energy in a vacuum": -52.4, "ωB97M-V SMD solvation": -6.9, "B3LYP-D4 nuclear motion, with spin and symmetry": -4.0, "total with no outer waters": -63.3, "ωB97M-V change to the model with outer waters": -2.6, "total with 12 outer waters": -65.8}, "species": [{"species": "[Ti(OH)₄(H₂O)₂]", "spin": "singlet", "coordination_number": 6, "shape": "distorted octahedral", "opposite_each_other": ["H₂O and OH", "H₂O and OH", "OH and OH"], "bonds_to_the_centre": [{"donor": "OH", "B3LYP-D4_lengths_Å": [1.843, 1.851, 1.873, 1.9], "ωB97M-V_bond_orders": [0.96, 0.92, 0.86, 0.77]}, {"donor": "H₂O", "B3LYP-D4_lengths_Å": [2.32, 2.424], "ωB97M-V_bond_orders": [0.22, 0.17]}], "ωB97M-V_charges_e": {"Ti": 1.49, "OH, on average": -0.43, "H₂O, on average": 0.12}, "most_positive_proton": {"on": "O", "ωB97M-V_charge_e": 0.427, "B3LYP-D4_bond_length_Å": 0.97}, "ωB97M-V_levels_eV": {"highest filled": -10.737, "lowest empty": 0.595}, "ωB97M-V_dipole_D": 10.85, "ωB97M-V_SMD_solvation_energy_kJ_per_mol": -156.3, "CCSD_T1_diagnostic": 0.0224, "B3LYP-D4_zero_point_energy_kJ_per_mol": 260.5, "symmetry_number": 2, "searched": {"relaxations by the learned potential": 264, "constitutions ranked by DFT": 17, "forms that DFT began to relax": 7}, "other_forms": [{"form": "[Ti(OH)₄]", "spin": "singlet", "shape": "tetrahedral", "donors": {"OH": 4}, "free_energy_above_it_with_no_outer_waters_kJ_per_mol": {"ωB97M-V": -23.2, "PBE0-D3(BJ)": -31.7, "r²SCAN-D4": -17.3, "LC-ωPBE-D3(BJ)": -33.4}}, {"form": "[Ti(OH)₄(H₂O)]", "spin": "singlet", "shape": "trigonal bipyramidal", "donors": {"OH": 4, "H₂O": 1}, "free_energy_above_it_with_no_outer_waters_kJ_per_mol": {"ωB97M-V": -15.1, "PBE0-D3(BJ)": -18.9, "r²SCAN-D4": -11.7, "LC-ωPBE-D3(BJ)": -19.8}}], "forms_compared_with_outer_waters": {"about": "Each is from its own search, and as DFT left it. Their free energies are by ωB97M-V and the learned potential's vibrations, and are unsure by about 10 kJ/mol. ", "forms": [{"form": "[Ti(OH)₄(H₂O)₂]", "spin": "singlet", "shape": "octahedral", "donors": {"OH": 4, "H₂O": 2}, "free_energy_kJ_per_mol": 0}, {"form": "[Ti(OH)₄(H₂O)]", "spin": "singlet", "shape": "trigonal bipyramidal", "donors": {"OH": 4, "H₂O": 1}, "free_energy_kJ_per_mol": 0}, {"form": "[Ti(OH)₄]", "spin": "singlet", "shape": "tetrahedral", "donors": {"OH": 4}, "free_energy_kJ_per_mol": 4}]}, "its_clusters_with_outer_waters": [{"hydrogen_bonds_given_to_the_outer_waters": 8, "hydrogen_bonds_taken_from_them": 6, "ωB97M-V_charge_on_them_e": 0.03, "B3LYP-D4_bonds_to_the_centre_Å": {"OH": [1.845, 1.846, 1.859, 1.969], "H₂O": [2.232, 2.536]}, "ωB97M-V_chemical_potential_less_that_with_no_outer_waters_kJ_per_mol": 7.1}, {"hydrogen_bonds_given_to_the_outer_waters": 6, "hydrogen_bonds_taken_from_them": 6, "ωB97M-V_charge_on_them_e": 0.01, "B3LYP-D4_bonds_to_the_centre_Å": {"OH": [1.823, 1.834, 1.872, 1.958], "H₂O": [2.372, 2.415]}, "ωB97M-V_chemical_potential_less_that_with_no_outer_waters_kJ_per_mol": -1.8}]}, {"species": "C₂H₅NO₂", "spin": "singlet", "the_ligands'_movable_protons_are_on": {"amide N": 1, "O on N": 1}, "most_positive_proton": {"on": "O", "ωB97M-V_charge_e": 0.414, "B3LYP-D4_bond_length_Å": 0.982}, "ωB97M-V_most_negative_donor's_charge_e": -0.68, "ωB97M-V_levels_eV": {"highest filled": -9.437, "lowest empty": 1.103}, "ωB97M-V_dipole_D": 4.94, "ωB97M-V_SMD_solvation_energy_kJ_per_mol": -39.8, "CCSD_T1_diagnostic": 0.0153, "B3LYP-D4_zero_point_energy_kJ_per_mol": 201.1, "symmetry_number": 1, "searched": {"relaxations by the learned potential": 132, "constitutions ranked by DFT": 3, "forms that DFT began to relax": 4}, "its_clusters_with_outer_waters": [{"hydrogen_bonds_given_to_the_outer_waters": 2, "hydrogen_bonds_taken_from_them": 3, "ωB97M-V_charge_on_them_e": -0.04, "ωB97M-V_chemical_potential_less_that_with_no_outer_waters_kJ_per_mol": 6.0}, {"hydrogen_bonds_given_to_the_outer_waters": 2, "hydrogen_bonds_taken_from_them": 3, "ωB97M-V_charge_on_them_e": 0.0, "ωB97M-V_chemical_potential_less_that_with_no_outer_waters_kJ_per_mol": 9.5}, {"hydrogen_bonds_given_to_the_outer_waters": 2, "hydrogen_bonds_taken_from_them": 3, "ωB97M-V_charge_on_them_e": -0.02, "ωB97M-V_chemical_potential_less_that_with_no_outer_waters_kJ_per_mol": 3.8}]}, {"species": "[Ti(C₂H₄NO₂)(OH)₃(H₂O)]", "spin": "singlet", "coordination_number": 6, "shape": "distorted octahedral", "opposite_each_other": ["H₂O and OH", "O on N of C₂H₄NO₂ and OH", "OH and carbonyl O of C₂H₄NO₂"], "bonds_to_the_centre": [{"donor": "O on N of C₂H₄NO₂", "B3LYP-D4_lengths_Å": [1.999], "ωB97M-V_bond_orders": [0.58]}, {"donor": "carbonyl O of C₂H₄NO₂", "B3LYP-D4_lengths_Å": [2.128], "ωB97M-V_bond_orders": [0.37]}, {"donor": "OH", "B3LYP-D4_lengths_Å": [1.851, 1.854, 1.854], "ωB97M-V_bond_orders": [0.94, 0.91, 0.91]}, {"donor": "H₂O", "B3LYP-D4_lengths_Å": [2.319], "ωB97M-V_bond_orders": [0.2]}], "ωB97M-V_charges_e": {"Ti": 1.46, "C₂H₄NO₂": -0.37, "OH, on average": -0.41, "H₂O": 0.12}, "the_ligands'_movable_protons_are_on": {"amide N": 1}, "most_positive_proton": {"on": "O", "ωB97M-V_charge_e": 0.427, "B3LYP-D4_bond_length_Å": 0.971}, "ωB97M-V_levels_eV": {"highest filled": -9.193, "lowest empty": 0.7}, "ωB97M-V_dipole_D": 14.35, "ωB97M-V_SMD_solvation_energy_kJ_per_mol": -141.4, "CCSD_T1_diagnostic": 0.0228, "B3LYP-D4_zero_point_energy_kJ_per_mol": 343.1, "symmetry_number": 0.5, "searched": {"relaxations by the learned potential": 176, "constitutions ranked by DFT": 32, "forms that DFT began to relax": 9}, "other_forms": [{"form": "[Ti(C₂H₄NO₂)(OH)₃]", "spin": "singlet", "shape": "trigonal bipyramidal", "donors": {"carbonyl O of C₂H₄NO₂": 1, "O on N of C₂H₄NO₂": 1, "OH": 3}, "the_ligands'_movable_protons_are_on": {"amide N": 1}, "free_energy_above_it_with_no_outer_waters_kJ_per_mol": {"ωB97M-V": -1.9, "PBE0-D3(BJ)": -6.6, "r²SCAN-D4": -0.8, "LC-ωPBE-D3(BJ)": -6.8}}], "B3LYP-D4_harmonic_wavenumbers_cm⁻¹": "68 91 112 118 136 149 180 186 188 203 213 231 244 259 275 279 323 366 431 449 513 516 517 529 569 572 633 640 650 655 688 1000 1031 1040 1139 1324 1370 1414 1428 1547 1580 1622 3048 3134 3163 3564 3752 3787 3797 3809 3830", "B3LYP-D4_atoms_Å": "Ti 0.000 0.000 0.000; C 3.866 1.298 -1.551; C 2.489 0.797 -1.280; O 1.977 0.778 -0.113; N 1.730 0.345 -2.260; O 0.492 -0.096 -1.935; H 4.583 0.712 -0.955; H 4.124 1.224 -2.615; H 3.934 2.348 -1.226; O 0.013 0.659 1.732; O 0.467 -1.746 0.401; O -0.500 2.192 -0.569; O -1.799 -0.270 -0.362; H 2.002 0.303 -3.242; H 0.751 1.164 2.106; H 0.660 -2.348 -0.334; H -0.368 2.396 -1.509; H 0.037 2.844 -0.090; H -2.347 0.447 -0.715", "forms_compared_with_outer_waters": {"about": "Each is from its own search, and as DFT left it. Their free energies are by ωB97M-V and the learned potential's vibrations, and are unsure by about 10 kJ/mol. ", "forms": [{"form": "[Ti(C₂H₄NO₂)(OH)₃(H₂O)]", "spin": "singlet", "shape": "octahedral", "donors": {"carbonyl O of C₂H₄NO₂": 1, "O on N of C₂H₄NO₂": 1, "OH": 3, "H₂O": 1}, "the_ligands'_movable_protons_are_on": {"amide N": 1}, "free_energy_kJ_per_mol": 0}, {"form": "[Ti(C₂H₄NO₂)(OH)₃]", "spin": "singlet", "shape": "trigonal bipyramidal", "donors": {"carbonyl O of C₂H₄NO₂": 1, "O on N of C₂H₄NO₂": 1, "OH": 3}, "the_ligands'_movable_protons_are_on": {"amide N": 1}, "free_energy_kJ_per_mol": 28}]}, "its_clusters_with_outer_waters": [{"hydrogen_bonds_given_to_the_outer_waters": 6, "hydrogen_bonds_taken_from_them": 5, "ωB97M-V_charge_on_them_e": 0.07, "B3LYP-D4_bonds_to_the_centre_Å": {"O on N of C₂H₄NO₂": [2.033], "carbonyl O of C₂H₄NO₂": [2.145], "OH": [1.847, 1.852, 1.859], "H₂O": [2.2]}, "ωB97M-V_chemical_potential_less_that_with_no_outer_waters_kJ_per_mol": -11.6}], "the_first_cluster's_B3LYP-D4_atoms_Å": "Ti 0.000 0.000 0.000; C 3.682 1.446 -1.880; C 2.374 0.842 -1.496; O 1.931 0.886 -0.296; N 1.630 0.235 -2.390; O 0.462 -0.306 -1.956; H 4.480 0.984 -1.279; H 3.897 1.305 -2.947; H 3.661 2.521 -1.645; O -0.034 0.815 1.657; O 0.697 -1.634 0.548; O -0.637 1.971 -0.741; O -1.742 -0.568 -0.269; H 1.863 0.116 -3.401; H 0.561 1.533 1.974; H 0.667 -2.388 -0.091; H -1.187 2.115 -1.544; H -0.091 2.771 -0.542; H -2.506 0.059 -0.341; O -3.794 1.250 -0.363; H -3.383 1.710 0.406; H -3.447 1.694 -1.164; O -2.476 2.001 -2.755; H -2.250 1.148 -3.204; H -2.593 2.659 -3.456; O -1.568 -0.401 -3.708; H -0.777 -0.325 -3.111; H -2.023 -1.188 -3.340; O 1.737 2.786 2.445; H 2.504 2.156 2.419; H 1.718 3.165 3.336; O 0.990 3.991 0.054; H 1.282 3.654 0.932; H 0.573 4.846 0.236; O 0.363 -3.620 -1.353; H -0.554 -3.369 -1.618; H 0.287 -4.518 -0.998; O -0.286 -0.924 -6.057; H -0.649 -0.349 -6.748; H -0.830 -0.738 -5.250; O 2.454 -1.612 2.623; H 1.917 -1.608 3.429; H 1.797 -1.667 1.880; O -2.131 -2.580 -1.996; H -2.927 -3.090 -1.783; H -2.065 -1.872 -1.298; O 2.167 -0.161 -5.108; H 2.435 0.658 -5.552; H 1.300 -0.407 -5.520; O 3.566 0.851 1.917; H 3.234 0.001 2.292; H 3.118 0.884 1.042; O -2.501 2.127 1.955; H -2.274 3.068 1.988; H -1.633 1.665 1.863"}], "run_times": ["a search by a learned potential (OrbMol-v2, with a cheap continuum), with single points by B3LYP-D4 in C-PCM water in PySCF, 3 runs (3 to 18 atoms): 18 to 147 s each on 8 vCPUs (AMD EPYC).", "relaxation of the likeliest forms by B3LYP-D4 in C-PCM water, in PySCF, 3 runs (15 to 22 atoms): 50 to 632 s each on 8 vCPUs (AMD EPYC, Intel Xeon).", "a search by a learned potential (OrbMol-v2, with a cheap continuum), with single points and forces by B3LYP-D4 in C-PCM water in PySCF, 2 runs (18 to 25 atoms): 146 to 980 s each on 8 vCPUs (AMD EPYC, Intel Xeon).", "relaxation of the likeliest forms by B3LYP-D4 in C-PCM water, in PySCF, 2 runs (3 to 10 atoms): 17 to 96 s each on 4 vCPUs (AMD EPYC).", "vibrations by B3LYP-D4 in C-PCM water, in PySCF, 4 runs (3 to 12 atoms): 5 to 366 s each on 4 vCPUs (AMD EPYC).", "def2-TZVPD single points in PySCF, in four functionals in SMD water, and in ωB97M-V also in C-PCM and a vacuum, 13 runs (3 to 22 atoms): 11 to 945 s each on 4 vCPUs (AMD EPYC).", "vibrations by B3LYP-D4 in C-PCM water, in PySCF, 3 runs (15 to 19 atoms): 178 to 359 s each on 16 vCPUs (AMD EPYC).", "a search for forms with more bound waters by a learned potential (OrbMol-v2, with a cheap continuum), with single points by B3LYP-D4 in C-PCM water in PySCF, 2 runs (18 to 22 atoms): 66 to 68 s each on 8 vCPUs (AMD EPYC, Intel Xeon).", "a search of outer waters by a learned potential (OrbMol-v2, with a cheap continuum), 13 runs (45 to 55 atoms): 400 to 1,376 s each on 32 vCPUs (AMD EPYC, Intel Xeon).", "relaxation with outer waters by B3LYP-D4 in C-PCM water, in PySCF, 23 runs (45 to 55 atoms): 311 to 1,263 s each on 16 vCPUs (AMD EPYC, Intel Xeon).", "a search of outer waters by a learned potential (OrbMol-v2, with a cheap continuum), with a closed-shell stand-in for the centre, 10 runs (45 to 55 atoms): 612 to 1,769 s each on 32 vCPUs (AMD EPYC, Intel Xeon).", "def2-TZVPD single points in PySCF, in three functionals in SMD water, 12 runs (45 to 52 atoms): 587 to 1,201 s each on 16 vCPUs (AMD EPYC).", "vibrations with outer waters by B3LYP-D4 in C-PCM water, in PySCF, 9 runs (46 to 55 atoms): 1,324 to 3,125 s each on 32 vCPUs (AMD EPYC, Intel Xeon).", "def2-TZVPD single points in PySCF, in three functionals in SMD water (55 atoms): 1,238 s on 32 vCPUs (AMD EPYC)."]}